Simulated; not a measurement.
{"formula": "Tl2O3", "space_group": "Ia-3", "property": "relaxed structure and ground state", "method": {"name": "SCAN", "program": "VASP 6.6.1", "in_general": "The crystal is relaxed with density functional theory in VASP, a plane-wave PAW code, using SCAN, a meta-GGA functional, with spin. DFT starts from a learned potential's guess (PET-MAD or PET-OMat) where that lies near the starting structure, and from the starting structure too where the guess goes far. A few collinear magnetic orders are tried wherever a moment survives, and the relaxation keeps the starting symmetry unless such an order lowers it. All this is at 0 K, for perfectly ordered crystals, without zero-point energy, spin–orbit coupling, a Hubbard U or long-range dispersion forces. VASP gives the energies, forces and stresses, and our own optimiser moves the atoms and the cell, with the stress corrected for the finite cutoff."}, "structure": {"cell": {"a": 10.601}, "sites": [["Tl", "8a", 0, 0, 0], ["Tl", "24d", 0.2835, 0, 0.25], ["O", "48e", 0.0952, 0.1383, 0.6335]], "relaxed_in": "SCAN", "starting_structure": "a measured one from the Crystallography Open Database", "before_relaxation": {"space_group": "Ia-3", "cell": {"a": 10.536}, "sites": [["Tl", "8a", 0, 0, 0], ["Tl", "24d", 0.2843, 0, 0.25], ["O", "48e", 0.1069, 0.1482, 0.6397]]}}, "values": {"volume_Å3_per_atom": 14.89, "density_g_per_cm3": 10.19, "formation_energy_eV_per_atom": -0.677, "band_gap_eV": 0.0, "magnetic_order": "none"}, "measured": ["Measured at an unlisted temperature: a = 10.536 Å (Berastegui et al., Solid State Sciences 6, 433, 2004; COD 1535188). The relaxed volume is 1.9% larger. In the measured cell, the relaxed fractional coordinates put every atom within 0.18 Å of its measured place. One Tl atom's 6 nearest O in the measured crystal lie at a mean of 2.42 Å, and in the relaxed one the same atoms lie at a mean of 2.27 Å. Either the calculation or the measurement may be at fault, since published coordinates are often much less sure than the cell."], "notes_on_the_results": {"notes": ["Relaxed Tl₂O₃: space group Ia-3, 40 atoms in the primitive cell, 14.89 Å³ per atom, 10.19 g/cm³", "Neighbours: Tl1 has 6 O at 2.27 Å [TlO₆ octahedron, angles 81 to 99°]. Tl2 has 6 O (2 at 2.23, 2 at 2.31 and 2 at 2.32 Å). O has 4 Tl at 2.23 to 2.32 Å. The shortest Tl–Tl distance is 3.51 Å.", "DFT ends in this structure both from the starting structure and from a learned potential's guess.", "Formation energy: −0.677 eV per atom, from hcp Tl (space group P6_3/mmc) and O₂ molecules.", "Magnetism: no moments survive from a start with parallel spins.", "Band gap (SCAN): none, or under 0.05 eV, as the valence and conduction bands touch or nearly do. The density of states at the Fermi level, averaged over about 0.1 eV, is 0.06 per eV per atom."]}, "run_times": {"this_calculation": ["The learned potential PET-MAD, first guess at the structure, which DFT may not use (40 atoms): 13 s on 4 vCPUs (Intel Xeon).", "VASP, SCAN single point, 2 runs (40 atoms, 2×2×2 k-mesh, spin-polarised, light settings): 15 to 17 min each on 4 vCPUs (AMD EPYC).", "VASP, SCAN single point (40 atoms, 5×5×5 k-mesh): 7.7 min on 16 vCPUs (AMD EPYC).", "The learned potential PET-OMat, finite-difference Hessian to precondition DFT's relaxation, 2 runs (40 atoms): 9 to 10 s each on 4 vCPUs (AMD EPYC).", "VASP, SCAN relaxation, 2 runs (40 atoms, 6 steps): 23 min (32 k-points) and 23 min (3×3×3 k-mesh) on 16 vCPUs (AMD EPYC).", "VASP, SCAN single point with band energies (40 atoms, 5×5×5 k-mesh, bands at 21 k-points): 22 min on 16 vCPUs (Intel Xeon).", "Together these used 22 vCPU-hours."]}}